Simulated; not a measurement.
{"formula": "CaZr4N5", "space_group": "Immm", "property": "optical response and colour of a metal", "method": {"name": "r²SCAN", "program": "dft", "known_error": "In our tests on 21 metals, its reflectance near 633 nm missed the measured one by 4 percentage points in the median, but by 19 to 28 in copper, TiN and AuAl₂, and in an earlier test by 38 in VN."}, "notes": ["The spectrum is that of independent particles, without local fields or spin–orbit coupling. The free electrons' damping isn't calculated, but taken as 0.1 eV. The transitions between bands are smeared by 0.1 eV, and their lifetimes, which would smooth peaks and dips, are left out.", "A reflectance is a flat surface's at normal incidence, and the colour is that of its mirror reflection in daylight. They and ε are means over polarisations. The film is free-standing and has that mean ε, and the sunlight is AM1.5G. The sphere is far smaller than the wavelength, and a value for a range is a mean over photon energy. The dip is the lowest clear local minimum from 390 to 750 nm, and its place is only rough.", "The lowest plasmon is taken as the first energy at which ε₁ rises through zero with an ε₂ under 2, or under 5 if that zero is sharp. The strongest peak of energy loss can lie far higher."], "structure": {"cell": {"a": 3.261, "b": 4.625, "c": 16.429}, "sites": [["Ca", "2a", 0, 0, 0], ["Zr", "4i", 0, 0, 0.2015], ["Zr", "4i", 0, 0, 0.4004], ["N", "2d", 0.5, 0, 0.5], ["N", "4j", 0.5, 0, 0.1081], ["N", "4j", 0.5, 0, 0.3009]], "relaxed_in": "r²SCAN", "starting_structure": "a calculated one from the Alexandria database"}, "values": {"unscreened_plasma_energy_of_free_electrons_eV": 5.89, "least_unscreened_plasma_energy_over_polarisations_eV": 4.58, "polarisation_of_plasmon_and_onset": "along b", "lowest_plasmon_eV": 2.41, "interband_onset_eV": null, "width_of_clear_window_above_plasmon_eV": 0.17, "reflectance_percent": {"450 nm": 8, "550 nm": 67, "633 nm": 81, "650 nm": 83}, "permittivity_at_633_nm": {"ε1": -6.5, "ε2": 2.2}, "dip_in_reflectance": {"wavelength_nm": 440, "reflectance_percent": 8}, "interband_ε2": {"0.5 eV": 14, "0.75 eV": 34, "1 eV": 15, "1.25 eV": 9.1, "1.5 eV": 5.0, "2 eV": 1.6, "3 eV": 1.6, "5 eV": 5.8}, "plasmonic_quality_−ε1/ε2_at_633_nm": 3.0, "colour_CIELAB": {"L*": 83, "a*": 1, "b*": 73, "C*": 73}, "sunlight_absorbed_by_an_opaque_piece_percent": 31, "daylight_through_a_10_nm_film_percent": 81, "width_of_hyperbolic_range_eV": 0.0, "absorption_of_a_small_sphere_in_water_um2_per_um3": {"400 to 700 nm": 43, "700 to 1350 nm": 3.8}, "mean_interband_ε2_from_800_to_2500_nm": 17}, "ground_state": {"method": "r²SCAN", "program": "dft", "energy_above_hull_meV_per_atom": 29, "magnetic_order": "none"}, "notes_on_the_results": {"notes": ["The free electrons' plasma energy is 5.89 eV (6.2 along a, 6.6 along b and 4.6 along c). The plasmon is given for light polarised along b, where the crystal conducts best. With the transitions between bands, the lowest plasmon lies at 2.41 eV, where that polarisation's ε₁ rises through zero and ε₂, with the free electrons' part, is 0.86. By axis, the lowest plasmons are: 2.48 eV along a, 2.41 eV along b and 2.68 eV along c.", "Up to 8 eV, the mean ε₂ of the transitions between bands has a local peak of 36 at 0.7 eV. For light polarised along b, the ε₂ of the transitions between bands is already over 1 at 0.3 eV, the lowest energy that is looked at, so no onset is given. But it falls under 1 higher up. Counting only energies below 5 eV, it stays there longest from 1.95 eV, and that stretch ends at 2.58 eV. It stays under 1 from the plasmon up to 2.58 eV, which is a clear window of 0.17 eV.", "At 633 nm, depending on the polarisation, it reflects 85% along a, 81% along b and 78% along c, a contrast of 7 points.", "Between 0.5 and 5 eV, a small sphere of it in water absorbs with its most prominent peak at 2.15 eV, where its cross-section for each volume is 138 μm² per μm³ and ε is −3.7 + 1.1i for the polarisation that absorbs most. The sphere's plasmon needs ε₁ near −3.5 and a small ε₂.", "From 2.42 eV to 2.67 eV, ε₁ is negative for one polarisation and positive for another. But to count as hyperbolic it has to be larger in size than ε₂ in both, and no such range is 0.05 eV wide. Within that stretch it comes nearest at 2.52 eV, where ε is 0.40 + 0.80i along a, 1.1 + 1.0i along b and −1.4 + 1.3i along c."]}, "run_times": {"this_property": ["r²SCAN single point with independent-particle optics (10 atoms, 480 k-points, 240-point k-mesh for the optics, 109 bands, k·p interpolation between the k-points): 77 s on 4 vCPUs (AMD EPYC)."]}}